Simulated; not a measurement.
{"formula": "C2H6CoO6", "space_group": "P2_1/c", "property": "orbital make-up of the electronic states", "method": {"name": "r²SCAN+U+rVV10 (U = 2.3 eV on Co), with Löwdin's projections of the states", "program": "our DFT code", "known_error": "In our tests on eleven compounds of Cr to Ni, VASP's U, which acts on other orbitals than our DFT code's, gave the d states 1 to 9 points more of the valence edge, in one made the lowest empty state another band's, and moved the d states' centre up by up to 0.4 eV and the anion's p down by up to 0.6 in the five where those were compared, while another choice of orbitals often changes a share by 10 to 60% of itself."}, "notes": ["Our DFT code projects the states on free atoms' orbitals, made orthogonal by Löwdin's method, and our own script averages over energy, so counts and shares are approximate.", "A shell's centre is the mean energy of the middle 80% of its filled states, over all its element's atoms, and its marks are the means around their 10% and 90% points. Its count includes its share of the bonds, so a formally empty shell has one too.", "What a shell has below the lowest energy that is counted, as in the 2s bands of N, O and F, is left out, so its count can be short.", "Energies are from the valence-band top, and states are counted down to −12 eV. A shell may have gaps between its marks, so its centre is a mean and needn't be a level. Weight in a distant band can pull a mark far out, and the centre too.", "The U lowers the filled states of the shell that it acts on and raises the empty ones, so these figures depend on its size.", "The shares of the highest filled and the lowest empty state are means over any states that are degenerate with them. Those within 0.3 eV can differ, since a flatter band nearby can outweigh that state.", "The rest of the states lies in shells that aren't named, such as most elements' outer s, or in no orbital, as between the atoms. Most metals' empty p shells aren't projected on, so their neighbours' counts and shares take in part of that weight.", "The remaining notes are on the crystal's structure and ground state.", "In our tests on oxides, the gap in r²SCAN with a U missed measured ones by 0.5 eV on average, and was about as often too wide as too narrow.", "r²SCAN+U+rVV10 can choose the wrong magnetic order, or give one to a crystal that really has none."], "caution": "The crystal's structure or ground state is in some doubt; see the notes after the results.", "values": {"filled_shells": {"Co 3d": {"electrons_per_atom": 7.2, "centre_eV": -2.05, "lower_mark_eV": -5.0, "upper_mark_eV": -0.2}, "H 1s": {"electrons_per_atom": 0.5, "centre_eV": -6.84, "lower_mark_eV": -9.8, "upper_mark_eV": -1.7}, "C 2p": {"electrons_per_atom": 2.0, "centre_eV": -6.57, "lower_mark_eV": -9.5, "upper_mark_eV": -4.2}, "O 2p": {"electrons_per_atom": 4.9, "centre_eV": -4.11, "lower_mark_eV": -8.1, "upper_mark_eV": -1.3}}, "shares_within_0.3_eV_of_the_valence_band_top_percent": {"Co 3d": 80, "O 2p": 17, "H 1s": 1, "C 2p": 1, "the rest": 1}, "shares_within_0.3_eV_of_the_conduction_band_bottom_percent": {"Co 3d": 87, "C 2p": 7, "O 2p": 4, "the rest": 2}, "shares_of_the_highest_filled_state_percent": {"Co 3d": 81, "O 2p": 18, "the rest": 1}, "shares_of_the_lowest_empty_state_percent": {"Co 3d": 87, "C 2p": 7, "O 2p": 4, "the rest": 2}}, "structure": {"cell": {"a": 8.612, "b": 7.022, "c": 9.19, "beta": 97.24}, "sites": [["Co", "2a", 0, 0, 0], ["Co", "2d", 0.5, 0, 0.5], ["H", "4e", 0.036, 0.1563, 0.2759], ["H", "4e", 0.1699, 0.0347, 0.616], ["H", "4e", 0.2029, 0.0956, 0.2351], ["H", "4e", 0.2628, 0.6134, 0.446], ["H", "4e", 0.2886, 0.1054, 0.9802], ["H", "4e", 0.4139, 0.7345, 0.7402], ["C", "4e", 0.1722, 0.6078, 0.0664], ["C", "4e", 0.472, 0.2066, 0.2149], ["O", "4e", 0.0608, 0.7187, 0.0821], ["O", "4e", 0.0941, 0.1195, 0.1944], ["O", "4e", 0.2201, 0.0146, 0.9216], ["O", "4e", 0.2868, 0.6504, 0.9991], ["O", "4e", 0.4056, 0.0922, 0.2919], ["O", "4e", 0.4141, 0.2415, 0.5882]], "relaxed_in": "r²SCAN+U+rVV10 (U = 2.3 eV on Co)", "starting_structure": "a measured one from the Crystallography Open Database"}, "ground_state": {"method": "r²SCAN+U+rVV10", "program": "our DFT code", "energy_above_hull_meV_per_atom": 82, "magnetic_order": "antiferromagnetic"}, "notes_on_the_results": {"notes": ["The remaining notes are on the crystal's structure and ground state.", "The electrons with a U may settle in several states, and this is the lowest that a search found in this cell."]}, "run_times": {"this_property": ["Our DFT code, r²SCAN+U+rVV10 single point with density of states (60 atoms, 36 k-points, 336-point k-mesh for the density of states, spin-polarised): 6.3 min on 16 vCPUs (AMD EPYC)."]}}